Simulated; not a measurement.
{"formula": "Zr6PtSn2", "space_group": "P-62m", "property": "Bader charges", "method": {"name": "r²SCAN, with Bader's analysis of the density", "program": "our DFT code", "known_error": "In our tests on over 100 crystals, our DFT code's and VASP's mean charges of an element differed by 0.01 e in the median, and by about 0.3 e at most, in perchlorates, where our DFT code's match a calculation with all the electrons."}, "notes": ["Sites are numbered by element in the order of the structure's list, and are given only where an element's atoms differ by 0.05 e or more.", "A Bader charge is not an oxidation state: in a salt it's usually smaller, and in an alloy it also counts how the atoms share the space.", "Our own script averages the atoms' charges, and gives any maximum of the density on a bond between two like atoms of a non-metal or metalloid to those atoms.", "Electrons between the atoms, as in an electride, count as an atom's unless the density has a maximum there.", "The values leave out spin–orbit coupling."], "structure": {"cell": {"a": 7.997, "c": 3.6}, "sites": [["Zr", "3f", 0.4013, 0, 0], ["Zr", "3g", 0.7466, 0, 0.5], ["Pt", "1a", 0, 0, 0], ["Sn", "2d", "1/3", "2/3", 0.5]], "relaxed_in": "r²SCAN", "starting_structure": "a calculated one from the Open Quantum Materials Database"}, "values": {"mean_charges_e": {"Zr": 1.04, "Pt": -2.66, "Sn": -1.8}, "charges_of_unlike_sites_e": {"Zr1": 0.96, "Zr2": 1.12}, "mean_basin_volumes_Å3": {"Zr": 18.2, "Pt": 28.7, "Sn": 30.7}}, "ground_state": {"method": "r²SCAN", "program": "our DFT code", "energy_above_hull_meV_per_atom": 0, "magnetic_order": "none"}, "run_times": {"this_property": ["Our DFT code, r²SCAN single point with Bader charges (9 atoms, 686 k-points): 41 s on 4 vCPUs (AMD EPYC)."]}}